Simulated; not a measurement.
{"material": "amorphous SiO₂/largely crystalline HfO₂ with an oxide layer of 75% Pm and 25% Mg", "family": "dipole layers between amorphous silica and largely crystalline hafnia", "design": {"dopant": "Pm", "codopant": "Mg", "share": 25}, "added_cations_1e14_per_cm2": {"Mg": 1.81, "Pm": 5.44}, "method": "Learned potentials made this structure. NEP89 quenched the two films, and PET-MAD relaxed them, and then, with every mass set to 25 u, melted the middle of the stack at 5000 K, held it at 3200 K for 4.5 ps, cooled it to 1400 K in 9 ps and then to 100 K, and relaxed it. r²SCAN in our DFT code at 500 eV (PAW, Γ point, dipole correction) then relaxed it for up to 12 steps, towards 0.12 eV/Å. Atoms tagged 0 stayed where the potentials put them, and those tagged 2 moved as one body. The undoped stacks' and crystalline oxides' values were calculated beforehand in our DFT code, with the same PAW files. A threshold shift is the vacuum step of a blank, which is the same stack with a layer of HfO₂, less this stack's. The learned potential is poor for open 4f shells, so it melted La in place of Pm, and only the DFT relaxation tells the two apart. There Pm is trivalent, with its 4f electrons held in the core, so their levels are left out of the gap.", "check_against_measurements": "This method missed its check: for six elements, differences between mean shifts were 0.32 V off, where 0.25 was allowed and predicting no change gives 0.44. That supports a large change's direction, and not its size. The other quantities are unchecked. No measured shift was compared for Pm.", "limits": "There is no silicon channel, gate metal or fixed charge, and the layer was put at the interface by hand. The potentials have no explicit long-range electrostatics. PET-MAD's energies favour large dipoles more than r²SCAN's do, so it probably exaggerates differences between layers. The slab's free faces can set its gap. The melt's height is fixed by an assumed volume for each oxide, which the added thickness mostly repeats.", "note": "This is one small glass. Its step scatters from glass to glass by 0.6 to 1.2 V, depending on the layer, so only the mean of many is a prediction. A state's shares are as our DFT code divides it among the atoms, and another division would give other shares.", "caution": "Some of these results are doubtful; see the notes after them.", "zero_of_the_shifts": "The blank only adds HfO₂ to HfO₂, which should shift nothing, yet its vacuum step lies 0.26 ± 0.05 V from that of the stack with no layer, for an unknown cause. So the zero of these shifts is unsure by about that much, and those from the blank were mostly more negative than the measured ones.", "threshold_shift_of_all_cells_V": {"mean": -0.619, "standard_error": 0.078, "cells": 128, "mean_from_the_stack_with_no_layer": -0.355}, "r2SCAN": {"vacuum_step_hafnia_less_silica_eV": -0.996, "slab_gap_eV": 4.402, "highest_filled_state_shares": {"Si": 0.0, "O": 0.95, "Hf": 0.05, "Mg": 0.0, "Pm": 0.0}, "lowest_empty_state_shares": {"Si": 0.05, "O": 0.56, "Hf": 0.16, "Mg": 0.03, "Pm": 0.19}, "threshold_shift_V": -0.478, "largest_force_left_eV_per_angstrom": 0.111, "dopants": {"Mg": {"effective_coordination_number": 3.88, "oxygen_bond_angstrom": 1.968, "share_of_its_oxygens_on_Si": 0.75, "share_of_its_oxygens_on_Hf": 0.38}, "Pm": {"effective_coordination_number": 5.02, "oxygen_bond_angstrom": 2.354, "share_of_its_oxygens_on_Si": 0.52, "share_of_its_oxygens_on_Hf": 0.52}}, "Si_O_Si_bridges": 40, "oxygens_on_one_Si": 16, "O_O_bonds": 0}, "structure_from_the_learned_potentials": {"cell_angstrom": [10.5, 10.5, 29.0], "elements": "Si Si O O O O O Si O O Si O O O Si O O O Si O O Si Si O O O O Si O O O O Si O Si O Si O Si O O O O O Si O Si Si Si O O Si Si O O O O O O Si O O O O O Si O Si Si O Si O O O O Hf O Hf Hf Hf O O O O O O Hf Hf Hf O O O Hf Hf Hf O O O O O Hf O O O O Hf Hf O O Hf O Hf O O O Hf Hf O O O Hf Hf O O Hf O Hf Hf O Hf O Hf O O O O O O O O O O O O Mg Pm O O O O O Pm Pm Mg O O O O Pm O Pm Pm O", "tags": "0001110101000000110010010001101100011110110111111000000001011011000101102221221221121121121221121121222211112222121212121211112221221111111122221111111111111111111", "positions_angstrom": [[7.484, 8.54, 6.192], [7.099, 0.85, 6.181], [1.597, 6.34, 5.85], [6.429, 1.648, 11.995], [5.499, 4.726, 12.222], [8.062, 8.266, 10.845], [4.735, 9.194, 8.859], [1.432, 9.763, 11.148], [6.748, 2.186, 5.314], [8.606, 0.382, 11.226], [2.865, 2.581, 6.317], [6.34, 3.605, 7.425], [8.898, 7.745, 6.239], [1.711, 3.65, 5.88], [1.023, 4.974, 6.492], [5.766, 0.5, 7.08], [3.872, 6.089, 10.749], [6.03, 3.826, 15.111], [5.43, 6.338, 5.956], [4.28, 2.982, 5.677], [7.912, 2.839, 10.256], [6.027, 9.98, 8.331], [9.657, 0.68, 8.011], [10.206, 2.866, 11.392], [5.428, 6.012, 7.571], [2.886, 7.628, 7.807], [1.308, 4.886, 8.094], [4.96, 4.859, 10.719], [1.28, 6.234, 10.439], [9.919, 5.189, 6.3], [6.573, 0.398, 9.625], [1.296, 7.395, 17.801], [6.574, 5.019, 8.208], [10.076, 2.051, 8.805], [5.82, 3.424, 5.884], [0.977, 0.677, 10.529], [7.392, 1.362, 10.746], [2.336, 4.85, 12.587], [2.432, 6.112, 11.562], [6.456, 7.503, 5.526], [3.707, 1.101, 10.146], [9.698, 4.805, 9.741], [7.07, 8.876, 7.74], [2.37, 7.244, 12.719], [8.993, 3.909, 10.925], [6.313, 5.22, 9.816], [0.627, 7.682, 16.27], [5.503, 8.192, 14.614], [9.095, 9.45, 10.568], [3.097, 2.569, 7.917], [2.08, 8.963, 5.721], [1.762, 10.338, 6.551], [2.645, 7.499, 6.202], [8.332, 1.097, 7.201], [2.472, 10.2, 7.995], [7.482, 9.965, 5.38], [10.321, 6.966, 8.25], [2.511, 8.918, 10.231], [4.007, 6.961, 5.513], [0.422, 5.724, 9.185], [2.166, 10.116, 12.553], [2.395, 1.121, 5.796], [9.41, 9.926, 9.018], [4.365, 3.592, 9.97], [0.201, 0.15, 6.881], [9.241, 6.435, 7.129], [7.943, 5.784, 7.82], [0.493, 2.149, 10.152], [3.154, 8.936, 8.729], [0.019, 8.978, 11.278], [3.296, 2.482, 9.505], [5.884, 4.93, 5.228], [5.649, 4.122, 21.755], [5.652, 7.623, 21.749], [8.177, 0.629, 21.95], [0.196, 7.592, 19.608], [8.174, 7.627, 21.946], [4.393, 0.622, 23.333], [5.548, 0.732, 19.687], [9.642, 4.125, 23.344], [2.923, 7.62, 21.94], [3.09, 3.961, 14.812], [1.658, 5.879, 19.983], [0.402, 0.636, 21.751], [3.779, 4.131, 18.298], [9.675, 5.873, 19.323], [4.394, 4.121, 23.338], [0.108, 2.32, 16.783], [2.889, 2.233, 18.634], [5.683, 2.375, 23.712], [6.891, 2.438, 20.081], [0.398, 4.123, 21.762], [9.643, 7.626, 23.333], [4.447, 3.74, 16.265], [0.201, 4.181, 19.626], [3.243, 2.368, 23.767], [9.523, 7.713, 16.411], [9.148, 0.982, 17.326], [0.434, 9.377, 23.696], [6.596, 0.863, 17.977], [1.811, 9.373, 22.228], [0.401, 7.622, 21.751], [2.927, 0.626, 21.942], [3.244, 9.371, 23.754], [9.554, 2.458, 19.459], [0.216, 0.445, 19.59], [5.44, 4.192, 19.683], [4.381, 2.438, 20.005], [8.493, 5.881, 23.766], [9.646, 0.627, 23.336], [5.654, 0.633, 21.753], [1.807, 2.373, 22.241], [6.408, 3.942, 17.869], [5.682, 9.374, 23.7], [6.498, 9.368, 19.994], [7.059, 5.875, 22.238], [3.067, 6.174, 18.326], [8.174, 4.126, 21.958], [1.53, 2.338, 20.18], [3.244, 5.876, 23.764], [5.796, 7.453, 19.54], [7.061, 9.377, 22.236], [1.281, 0.936, 17.951], [9.557, 9.26, 19.174], [7.884, 2.425, 18.222], [1.218, 3.677, 17.934], [4.392, 7.62, 23.328], [1.806, 5.87, 22.24], [8.496, 9.376, 23.764], [2.834, 5.922, 14.489], [0.433, 5.878, 23.712], [7.059, 2.377, 22.243], [4.117, 7.913, 18.322], [9.01, 3.636, 16.962], [6.828, 5.778, 20.158], [0.669, 2.132, 14.991], [4.382, 5.953, 19.829], [3.749, 5.77, 16.405], [1.418, 9.376, 20.117], [1.138, 6.45, 15.293], [8.495, 2.375, 23.772], [5.682, 5.874, 23.705], [0.435, 2.372, 23.715], [2.923, 4.122, 21.955], [2.17, 8.745, 13.899], [7.887, 9.369, 17.297], [5.741, 9.303, 15.787], [3.854, 7.858, 14.742], [6.536, 6.91, 14.722], [3.711, 1.929, 16.753], [1.858, 3.013, 10.116], [4.681, 0.052, 11.915], [7.6, 5.575, 16.455], [5.673, 3.037, 13.278], [3.809, 0.278, 18.868], [8.449, 4.844, 12.084], [4.116, 1.753, 13.306], [1.403, 9.001, 15.687], [3.566, 9.782, 16.858], [6.922, 7.307, 17.882], [2.018, 2.512, 13.236], [7.122, 6.705, 12.222], [5.71, 8.663, 13.063]]}, "structure_after_r2SCAN": {"cell_angstrom": [10.5, 10.5, 29.0], "elements": "Si Si O O O O O Si O O Si O O O Si O O O Si O O Si Si O O O O Si O O O O Si O Si O Si O Si O O O O O Si O Si Si Si O O Si Si O O O O O O Si O O O O O Si O Si Si O Si O O O O Hf O Hf Hf Hf O O O O O O Hf Hf Hf O O O Hf Hf Hf O O O O O Hf O O O O Hf Hf O O Hf O Hf O O O Hf Hf O O O Hf Hf O O Hf O Hf Hf O Hf O Hf O O O O O O O O O O O O Mg Pm O O O O O Pm Pm Mg O O O O Pm O Pm Pm O", "tags": "0001110101000000110010010001101100011110110111111000000001011011000101102221221221121121121221121121222211112222121212121211112221221111111122221111111111111111111", "positions_angstrom": [[7.484, 8.54, 6.192], [7.099, 0.85, 6.181], [1.597, 6.34, 5.85], [6.41, 1.5, 11.979], [5.433, 4.729, 12.158], [8.086, 8.192, 10.756], [4.735, 9.194, 8.859], [1.441, 9.709, 11.13], [6.748, 2.186, 5.314], [8.622, 0.309, 11.229], [2.865, 2.581, 6.317], [6.34, 3.605, 7.425], [8.898, 7.745, 6.239], [1.711, 3.65, 5.88], [1.023, 4.974, 6.492], [5.766, 0.5, 7.08], [3.782, 5.906, 10.498], [5.855, 3.627, 14.874], [5.43, 6.338, 5.956], [4.28, 2.982, 5.677], [7.912, 2.765, 10.287], [6.027, 9.98, 8.331], [9.657, 0.68, 8.011], [10.242, 2.855, 11.372], [5.428, 6.012, 7.571], [2.886, 7.628, 7.807], [1.308, 4.886, 8.094], [4.935, 4.768, 10.64], [1.182, 6.182, 10.44], [9.919, 5.189, 6.3], [6.591, 0.358, 9.614], [1.16, 6.971, 17.519], [6.574, 5.019, 8.208], [10.076, 2.051, 8.805], [5.82, 3.424, 5.884], [0.981, 0.665, 10.6], [7.407, 1.278, 10.754], [2.355, 4.616, 12.39], [2.422, 5.921, 11.422], [6.456, 7.503, 5.526], [3.701, 0.958, 10.074], [9.655, 4.738, 9.682], [7.07, 8.876, 7.74], [2.472, 7.028, 12.582], [8.995, 3.858, 10.908], [6.316, 5.19, 9.809], [0.626, 7.477, 16.012], [5.516, 7.916, 14.343], [9.11, 9.39, 10.544], [3.097, 2.569, 7.917], [2.08, 8.963, 5.721], [1.762, 10.338, 6.551], [2.645, 7.499, 6.202], [8.332, 1.097, 7.201], [2.472, 10.2, 7.995], [7.482, 9.965, 5.38], [10.321, 6.966, 8.25], [2.487, 8.858, 10.199], [4.007, 6.961, 5.513], [0.372, 5.69, 9.163], [2.243, 9.986, 12.513], [2.395, 1.121, 5.796], [9.435, 9.918, 9.009], [4.492, 3.398, 9.969], [0.201, 0.15, 6.881], [9.241, 6.435, 7.129], [7.943, 5.784, 7.82], [0.517, 2.122, 10.136], [3.154, 8.936, 8.729], [0.031, 8.932, 11.26], [3.337, 2.376, 9.489], [5.884, 4.93, 5.228], [5.473, 3.611, 21.384], [5.476, 7.112, 21.378], [8.001, 0.118, 21.578], [-0.004, 7.123, 19.263], [7.998, 7.116, 21.575], [4.217, 0.111, 22.962], [5.368, 0.234, 19.332], [9.466, 3.614, 22.974], [2.747, 7.108, 21.569], [2.81, 3.648, 14.665], [1.494, 5.374, 19.629], [0.226, 0.124, 21.38], [3.527, 3.658, 17.966], [9.515, 5.392, 18.96], [4.218, 3.609, 22.967], [-0.118, 1.86, 16.41], [2.69, 1.718, 18.271], [5.507, 1.863, 23.341], [6.712, 1.933, 19.706], [0.222, 3.612, 21.39], [9.467, 7.115, 22.962], [4.25, 3.292, 16.003], [0.026, 3.699, 19.252], [3.067, 1.857, 23.396], [9.544, 7.678, 16.045], [8.917, 0.508, 16.91], [0.258, 8.866, 23.324], [6.395, 0.343, 17.617], [1.635, 8.862, 21.857], [0.225, 7.11, 21.38], [2.751, 0.114, 21.571], [3.068, 8.859, 23.382], [9.366, 1.974, 19.048], [0.035, -0.046, 19.232], [5.236, 3.702, 19.334], [4.201, 1.942, 19.628], [8.317, 5.37, 23.395], [9.47, 0.115, 22.965], [5.478, 0.122, 21.382], [1.631, 1.862, 21.87], [6.164, 3.446, 17.501], [5.506, 8.862, 23.329], [6.352, 8.869, 19.618], [6.883, 5.364, 21.867], [2.918, 5.759, 18.023], [7.998, 3.615, 21.587], [1.348, 1.843, 19.816], [3.068, 5.364, 23.393], [5.693, 6.963, 19.148], [6.885, 8.866, 21.866], [1.056, 0.486, 17.591], [9.354, 8.786, 18.838], [7.679, 1.92, 17.837], [0.998, 3.19, 17.553], [4.216, 7.109, 22.957], [1.63, 5.359, 21.869], [8.32, 8.865, 23.393], [2.826, 5.639, 14.29], [0.257, 5.366, 23.341], [6.883, 1.865, 21.872], [4.012, 7.487, 17.984], [8.747, 3.179, 16.561], [6.666, 5.251, 19.784], [0.515, 1.756, 14.633], [4.238, 5.489, 19.471], [3.733, 5.389, 16.153], [1.227, 8.884, 19.756], [1.13, 6.285, 14.982], [8.319, 1.864, 23.401], [5.506, 5.363, 23.334], [0.259, 1.861, 23.344], [2.747, 3.61, 21.584], [2.218, 8.5, 13.747], [7.782, 8.908, 16.987], [5.806, 8.997, 15.522], [3.906, 7.56, 14.604], [6.576, 6.655, 14.366], [3.602, 1.431, 16.415], [1.913, 2.935, 10.115], [4.666, -0.007, 11.849], [7.29, 5.016, 16.096], [5.578, 2.937, 13.062], [3.609, -0.209, 18.555], [8.447, 4.796, 12.055], [4.045, 1.663, 13.127], [1.564, 8.748, 15.567], [3.67, 9.337, 16.56], [6.814, 6.807, 17.489], [1.924, 2.326, 13.045], [7.106, 6.607, 12.032], [5.622, 8.475, 12.807]]}, "notes_on_the_results": {"known_limit": "Where our DFT code holds a lanthanide's 4f shell in the core, it uses pslibrary's PAW files with an added f projector. That projector was set by agreement with VASP, so a repeat in VASP isn't wholly independent. "}, "run_times": ["melt and quench of 2 cells with the learned potential PET-MAD, 64 runs (163 atoms): 2,687 to 6,973 s each on 4 vCPUs (AMD EPYC, Intel Xeon).", "r²SCAN relaxation in our DFT code, 128 runs (163 atoms): 160 to 1,145 s each on 16 vCPUs (AMD EPYC, Intel Xeon).", "HSE06 single point in our DFT code, 4 runs (163 atoms): 549 to 961 s each on 16 vCPUs (AMD EPYC, Intel Xeon)."]}